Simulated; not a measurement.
{"formula": "Sr2CuTaO6", "space_group": "C2/m", "property": "electric field gradients and quadrupole couplings", "method": {"name": "r²SCAN", "program": "dft", "known_error": "In our tests on 74 crystals, 83 quadrupole couplings of various elements lay typically 10% from the measured ones, and within 25% four times in five, though small ones can be far off."}, "notes": ["The gradients are for atoms at rest. Vzz is the tensor's principal value of largest size. A coupling is the size of eQVzz/h, for the isotope's tabulated quadrupole moment Q (Stone, IAEA, INDC(NDS)-0833, 2021). A site's number counts its element's sites in the structure's order.", "Spin–orbit coupling is left out, which can move the gradients at and beside Ta. In our tests it moved some heavy elements' by next to nothing, and Bi's in Bi₂Se₃ by over half.", "The remaining notes are on the crystal's structure and ground state.", "In our tests on oxides and fluorides of Cu or Ag that is beyond divalent, the gap in r²SCAN was typically 45 to 65% narrower than HSE06's, which may itself be too wide."], "caution": "Some of these results are doubtful; see the notes after them.", "structure": {"cell": {"a": 10.465, "b": 5.33, "c": 5.331, "beta": 120.96}, "sites": [["Sr", "4i", 0.2502, 0, 0.7323], ["Cu", "2a", 0, 0, 0], ["Ta", "2d", 0, 0.5, 0.5], ["O", "4i", 0.2856, 0, 0.2241], ["O", "8j", 0.0386, 0.2404, 0.2777]], "relaxed_in": "r²SCAN", "starting_structure": "a calculated one from the Alexandria database"}, "values": {"sites": {"Sr": {"Vzz_1e21_V_per_m2": 3.3, "asymmetry": 0.96, "isotope": "87Sr", "quadrupole_coupling_size_MHz": 24.4, "highest_NQR_line_MHz": 3.74}, "Cu": {"Vzz_1e21_V_per_m2": -19.5, "asymmetry": 0.03, "Vzz_axis": "at 86° to its shortest bond (to O)", "isotope": "63Cu", "quadrupole_coupling_size_MHz": 103, "highest_NQR_line_MHz": 51.8}, "Ta": {"Vzz_1e21_V_per_m2": -34.3, "asymmetry": 0.16, "isotope": "181Ta", "quadrupole_coupling_size_MHz": 2632, "highest_NQR_line_MHz": 563}, "O1": {"Vzz_1e21_V_per_m2": -1.64, "asymmetry": 0.6, "isotope": "17O", "quadrupole_coupling_size_MHz": 1.01, "highest_NQR_line_MHz": 0.287}, "O2": {"Vzz_1e21_V_per_m2": 10.7, "asymmetry": 0.19, "isotope": "17O", "quadrupole_coupling_size_MHz": 6.65, "highest_NQR_line_MHz": 1.98}}}, "ground_state": {"method": "r²SCAN", "program": "dft", "energy_above_hull_meV_per_atom": 63, "magnetic_order": "none"}, "notes_on_the_results": {"notes": ["By Löwdin's projections, Cu's d orbitals hold 9.12 electrons, and dxy + dx²−y² − (dxz + dyz)/2 − dz² is −0.75, with z along the axis of Vzz. These counts move charge from anions to cations, so they compare only between sites with like neighbours, and to about 0.03 electron. A positive imbalance makes Vzz more positive, but uneven p orbitals, which aren't counted, often outweigh it.", "Where the asymmetry is near 1, Vzz's sign and axis say little."]}, "run_times": {"this_property": ["r²SCAN single point with electric field gradients (10 atoms, 300 k-points): 13 s on 4 vCPUs (AMD EPYC).", "r²SCAN single point (10 atoms, 300 k-points): 18 s on 4 vCPUs (AMD EPYC).", "Together these used 2.1 vCPU-minutes."]}}